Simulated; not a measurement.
{"material": "monolayer arsenene on Ag(111)", "family": "contacts to monolayer semiconductors", "design": {"channel": "arsenene", "contact": "Ag", "face": null}, "system": "monolayer arsenene on Ag(111)", "channel": "arsenene", "contact": "Ag", "contact_structure": "fcc", "contact_face": "(111)", "method": "One unstrained sheet on a slab of the contact, relaxed in r²SCAN+rVV10 by our DFT code, with 0.1 eV of Gaussian smearing, from a structure that the learned potential PET-MAD had chosen and relaxed. The free sheet's HSE06 band edges, with spin–orbit shifts from r²SCAN in VASP, are placed by the electrostatic potential at the sheet's innermost atoms. The values are the cells' weighted mean.", "check_against_measurements": {"summary": "Against published spectra of 18 monolayers on clean conductors (such as those of Bruix et al.), hole barriers were 0.20 eV off (root mean square, and 0.64 at worst), and the change from one channel to another 0.13 eV off, while three monolayer transistors' electron barriers (Xing et al. and Liu et al.) were 0.16 to 0.63 eV under the calculated ones. The change from one contact to another is much less sure: in those spectra it was 0.23 eV off, no better than predicting no change (0.20), and in devices, mostly of thicker flakes that were calculated as one sheet, it was 0.34 eV off against 0.42, a gain that rests on one laboratory's series, with only 5 of 14 large calculated changes measured at half their size or more. One more measured contact gave no result, as its relaxation didn't settle. A later comparison, with one spectrum each of MoSSe, WSSe, PtTe₂, phosphorene, arsenene and PbI₂ (such as that of Sakano et al.), was worse: their hole barriers were 0.38 eV off (0.73 for phosphorene), and a change of channel 0.41 eV, against 0.73 for predicting none. Beyond those, only the dichalcogenides of Mo and W, PtSe₂, InSe and GaSe were compared. The other properties, the metallic compounds and most of the other contacts weren't.", "properties": {"electron barrier": {"bar": "missed, with an error of 0.23 eV in a change of contact in spectra, against 0.20 for predicting no change, though it met the bar in devices and, over all the spectra, for a change of channel", "least_change_taken_as_resolved": "0.45 eV"}, "hole barrier": {"bar": "missed, with an error of 0.23 eV in a change of contact in spectra, against 0.20 for predicting no change, though it met the bar in devices and, over all the spectra, for a change of channel", "least_change_taken_as_resolved": "0.45 eV"}}, "failed": {"a barrier's change between two contacts, against spectra": "an error in a change of 0.23 eV, against a bar of 0.40 and 0.20 for predicting no change, though it beat that against devices"}}, "limits": "This is an ideal, clean and static contact to an undoped sheet, unlike a metal that is evaporated straight onto one. The free sheet's edges are moved rigidly, which leaves out the contact's screening of the gap and the mixing of their states. Barriers read from transistors can be far lower. Only pure Fe, Co and Ni have spin, and no charge density wave is looked for. The sheet can shift one thin slab's work function by up to about 0.3 eV.", "caution": "Some of these results are doubtful; see the notes after them.", "definitions": "The electron barrier is the sheet's conduction edge less the Fermi level, and the hole barrier the Fermi level less its valence edge. The spacing is between the two facing planes of atoms. The work of separation parts the two without letting either relax.", "free_sheet": {"structure": "buckled honeycomb", "lattice_A": [3.559, 3.559], "ionisation_energy_eV": 5.683, "electron_affinity_eV": 3.578}, "values": {"electron_barrier_eV": 0.496, "hole_barrier_eV": 1.609, "work_function_of_slab_underside_eV": 4.558, "vacuum_level_change_on_adding_sheet_eV": -0.425, "rigid_work_of_separation_J_per_m2": 0.817, "spacing_between_outer_planes_A": 2.583}, "cells": [{"contact_thickness": "4 planes", "contact_strains": [-0.0186, -0.0186], "area_A2": 131.66, "weight": 0.5, "values": {"electron_barrier_eV": 0.457, "hole_barrier_eV": 1.648, "work_function_of_slab_underside_eV": 4.534, "vacuum_level_change_on_adding_sheet_eV": -0.436, "rigid_work_of_separation_J_per_m2": 0.805, "spacing_between_outer_planes_A": 2.577}, "largest_force_eV_per_A": 0.009, "structure_from_learned_potential": {"cell_A": [[0.0, 12.33, 0.0], [-10.678, -6.165, 0.0], [0.0, 0.0, 25.38]], "symbols": ["As", "As", "As", "As", "As", "As", "As", "As", "As", "As", "As", "As", "As", "As", "As", "As", "As", "As", "As", "As", "As", "As", "As", "As", "Ag", "Ag", "Ag", "Ag", "Ag", "Ag", "Ag", "Ag", "Ag", "Ag", "Ag", "Ag", "Ag", "Ag", "Ag", "Ag", "Ag", "Ag", "Ag", "Ag", "Ag", "Ag", "Ag", "Ag", "Ag", "Ag", "Ag", "Ag", "Ag", "Ag", "Ag", "Ag", "Ag", "Ag", "Ag", "Ag", "Ag", "Ag", "Ag", "Ag", "Ag", "Ag", "Ag", "Ag", "Ag", "Ag", "Ag", "Ag", "Ag", "Ag", "Ag", "Ag", "Ag", "Ag", "Ag", "Ag", "Ag", "Ag", "Ag", "Ag", "Ag", "Ag", "Ag", "Ag", "Ag", "Ag", "Ag", "Ag", "Ag", "Ag", "Ag", "Ag", "Ag", "Ag", "Ag", "Ag"], "positions_A": [[-12.981, 2.098, 16.837], [-11.21, 3.162, 18.219], [-9.429, 2.115, 16.852], [-7.653, 3.166, 18.24], [-11.198, 5.24, 16.844], [-9.426, 6.23, 18.273], [-12.963, 8.334, 16.925], [-11.215, 9.326, 18.38], [-7.666, 5.217, 16.828], [-5.894, 6.24, 18.232], [-9.456, 8.327, 16.945], [-7.65, 9.336, 18.297], [-11.218, 11.364, 16.97], [-9.439, 12.432, 18.322], [-4.087, 5.207, 16.869], [-2.346, 6.246, 18.3], [-5.919, 8.3, 16.832], [-4.105, 9.336, 18.174], [-7.699, 11.386, 16.898], [-5.874, 12.431, 18.22], [-4.096, 11.414, 16.805], [-2.314, 12.404, 18.242], [-5.873, 14.487, 16.825], [-4.116, 15.495, 18.277], [-9.561, -3.582, 14.271], [-6.735, -3.267, 14.241], [-8.416, -0.99, 14.258], [-10.1, 1.309, 14.242], [-5.623, -0.667, 14.22], [-7.299, 1.618, 14.244], [-8.998, 3.895, 14.248], [-2.839, -0.321, 14.224], [-4.512, 1.954, 14.244], [-6.187, 4.227, 14.254], [-7.876, 6.48, 14.241], [-0.026, 0.0, 14.243], [-1.71, 2.278, 14.266], [-3.374, 4.565, 14.247], [-5.047, 6.82, 14.233], [-0.556, 4.88, 14.28], [-2.23, 7.164, 14.244], [-3.927, 9.409, 14.192], [-1.13, 9.752, 14.218], [-0.187, 1.622, 11.839], [-8.056, -4.218, 11.839], [-9.742, -1.947, 11.839], [-0.749, 6.49, 11.839], [-6.932, -1.622, 11.839], [-8.618, 0.649, 11.839], [-10.304, 2.92, 11.839], [-4.121, -1.298, 11.839], [-5.808, 0.973, 11.839], [-7.494, 3.245, 11.839], [-9.18, 5.516, 11.839], [-1.311, 11.357, 11.839], [-2.997, 1.298, 11.839], [-4.683, 3.569, 11.839], [-6.37, 5.841, 11.839], [-1.873, 3.894, 11.839], [-3.559, 6.165, 11.839], [-5.246, 8.436, 11.839], [-2.435, 8.761, 11.839], [-1.499, 0.649, 9.428], [-9.367, -5.192, 9.428], [-0.375, 3.245, 9.428], [-2.061, 5.516, 9.428], [-8.243, -2.596, 9.428], [-9.929, -0.324, 9.428], [-0.937, 8.112, 9.428], [-5.433, -2.271, 9.428], [-7.119, 0.0, 9.428], [-8.805, 2.271, 9.428], [-10.491, 4.543, 9.428], [-2.623, 10.383, 9.428], [-4.309, 0.324, 9.428], [-5.995, 2.596, 9.428], [-7.681, 4.867, 9.428], [-3.185, 2.92, 9.428], [-4.871, 5.192, 9.428], [-6.557, 7.463, 9.428], [-3.747, 7.788, 9.428], [-2.81, -0.324, 7.0], [0.0, 0.0, 7.0], [-1.686, 2.271, 7.0], [-3.372, 4.543, 7.0], [-9.554, -3.569, 7.0], [-0.562, 4.867, 7.0], [-2.248, 7.138, 7.0], [-6.744, -3.245, 7.0], [-8.43, -0.973, 7.0], [-10.116, 1.298, 7.0], [-1.124, 9.734, 7.0], [-3.934, 9.41, 7.0], [-5.62, -0.649, 7.0], [-7.306, 1.622, 7.0], [-8.992, 3.894, 7.0], [-4.496, 1.947, 7.0], [-6.182, 4.218, 7.0], [-7.868, 6.49, 7.0], [-5.058, 6.814, 7.0]]}, "structure_after_dft": {"cell_A": [[0.0, 12.33, 0.0], [-10.678, -6.165, 0.0], [0.0, 0.0, 25.38]], "symbols": ["As", "As", "As", "As", "As", "As", "As", "As", "As", "As", "As", "As", "As", "As", "As", "As", "As", "As", "As", "As", "As", "As", "As", "As", "Ag", "Ag", "Ag", "Ag", "Ag", "Ag", "Ag", "Ag", "Ag", "Ag", "Ag", "Ag", "Ag", "Ag", "Ag", "Ag", "Ag", "Ag", "Ag", "Ag", "Ag", "Ag", "Ag", "Ag", "Ag", "Ag", "Ag", "Ag", "Ag", "Ag", "Ag", "Ag", "Ag", "Ag", "Ag", "Ag", "Ag", "Ag", "Ag", "Ag", "Ag", "Ag", "Ag", "Ag", "Ag", "Ag", "Ag", "Ag", "Ag", "Ag", "Ag", "Ag", "Ag", "Ag", "Ag", "Ag", "Ag", "Ag", "Ag", "Ag", "Ag", "Ag", "Ag", "Ag", "Ag", "Ag", "Ag", "Ag", "Ag", "Ag", "Ag", "Ag", "Ag", "Ag", "Ag", "Ag"], "positions_A": [[-12.988, 2.096, 16.757], [-11.214, 3.162, 18.133], [-9.446, 2.1, 16.764], [-7.65, 3.169, 18.106], [-11.203, 5.239, 16.77], [-9.422, 6.22, 18.192], [-12.958, 8.326, 16.86], [-11.219, 9.321, 18.314], [-7.673, 5.235, 16.719], [-5.892, 6.24, 18.126], [-9.456, 8.327, 16.89], [-7.641, 9.332, 18.231], [-11.214, 11.356, 16.909], [-9.434, 12.437, 18.249], [-4.078, 5.204, 16.785], [-2.345, 6.249, 18.218], [-5.915, 8.314, 16.757], [-4.1, 9.334, 18.1], [-7.701, 11.378, 16.836], [-5.87, 12.429, 18.132], [-4.093, 11.402, 16.723], [-2.321, 12.393, 18.165], [-5.863, 14.468, 16.718], [-4.124, 15.489, 18.182], [-9.559, -3.583, 14.245], [-6.731, -3.272, 14.213], [-8.417, -0.992, 14.23], [-10.102, 1.31, 14.214], [-5.625, -0.674, 14.2], [-7.304, 1.613, 14.207], [-8.996, 3.902, 14.207], [-2.838, -0.321, 14.202], [-4.511, 1.946, 14.208], [-6.179, 4.221, 14.206], [-7.869, 6.482, 14.208], [-0.025, 0.006, 14.213], [-1.708, 2.279, 14.237], [-3.366, 4.56, 14.217], [-5.036, 6.815, 14.205], [-0.552, 4.879, 14.25], [-2.226, 7.163, 14.212], [-3.924, 9.408, 14.185], [-1.129, 9.759, 14.201], [-0.187, 1.622, 11.837], [-8.056, -4.218, 11.837], [-9.742, -1.947, 11.837], [-0.749, 6.49, 11.837], [-6.932, -1.622, 11.837], [-8.618, 0.649, 11.837], [-10.304, 2.92, 11.837], [-4.121, -1.298, 11.837], [-5.808, 0.973, 11.837], [-7.494, 3.245, 11.837], [-9.18, 5.516, 11.837], [-1.311, 11.357, 11.837], [-2.997, 1.298, 11.837], [-4.683, 3.569, 11.837], [-6.37, 5.841, 11.837], [-1.873, 3.894, 11.837], [-3.559, 6.165, 11.837], [-5.246, 8.436, 11.837], [-2.435, 8.761, 11.837], [-1.499, 0.649, 9.468], [-9.367, -5.192, 9.468], [-0.375, 3.245, 9.468], [-2.061, 5.516, 9.468], [-8.243, -2.596, 9.468], [-9.929, -0.324, 9.468], [-0.937, 8.112, 9.468], [-5.433, -2.271, 9.468], [-7.119, 0.0, 9.468], [-8.805, 2.271, 9.468], [-10.491, 4.543, 9.468], [-2.623, 10.383, 9.468], [-4.309, 0.324, 9.468], [-5.995, 2.596, 9.468], [-7.681, 4.867, 9.468], [-3.185, 2.92, 9.468], [-4.871, 5.192, 9.468], [-6.557, 7.463, 9.468], [-3.747, 7.788, 9.468], [-2.81, -0.324, 7.08], [0.0, 0.0, 7.08], [-1.686, 2.271, 7.08], [-3.372, 4.543, 7.08], [-9.554, -3.569, 7.08], [-0.562, 4.867, 7.08], [-2.248, 7.138, 7.08], [-6.744, -3.245, 7.08], [-8.43, -0.973, 7.08], [-10.116, 1.298, 7.08], [-1.124, 9.734, 7.08], [-3.934, 9.41, 7.08], [-5.62, -0.649, 7.08], [-7.306, 1.622, 7.08], [-8.992, 3.894, 7.08], [-4.496, 1.947, 7.08], [-6.182, 4.218, 7.08], [-7.868, 6.49, 7.08], [-5.058, 6.814, 7.08]]}}, {"contact_thickness": "5 planes", "contact_strains": [-0.0186, -0.0186], "area_A2": 131.66, "weight": 0.5, "values": {"electron_barrier_eV": 0.536, "hole_barrier_eV": 1.569, "work_function_of_slab_underside_eV": 4.583, "vacuum_level_change_on_adding_sheet_eV": -0.415, "rigid_work_of_separation_J_per_m2": 0.829, "spacing_between_outer_planes_A": 2.589}, "largest_force_eV_per_A": 0.036, "structure_from_learned_potential": {"cell_A": [[0.0, 12.33, 0.0], [-10.678, -6.165, 0.0], [0.0, 0.0, 27.794]], "symbols": ["As", "As", "As", "As", "As", "As", "As", "As", "As", "As", "As", "As", "As", "As", "As", "As", "As", "As", "As", "As", "As", "As", "As", "As", "Ag", "Ag", "Ag", "Ag", "Ag", "Ag", "Ag", "Ag", "Ag", "Ag", "Ag", "Ag", "Ag", "Ag", "Ag", "Ag", "Ag", "Ag", "Ag", "Ag", "Ag", "Ag", "Ag", "Ag", "Ag", "Ag", "Ag", "Ag", "Ag", "Ag", "Ag", "Ag", "Ag", "Ag", "Ag", "Ag", "Ag", "Ag", "Ag", "Ag", "Ag", "Ag", "Ag", "Ag", "Ag", "Ag", "Ag", "Ag", "Ag", "Ag", "Ag", "Ag", "Ag", "Ag", "Ag", "Ag", "Ag", "Ag", "Ag", "Ag", "Ag", "Ag", "Ag", "Ag", "Ag", "Ag", "Ag", "Ag", "Ag", "Ag", "Ag", "Ag", "Ag", "Ag", "Ag", "Ag", "Ag", "Ag", "Ag", "Ag", "Ag", "Ag", "Ag", "Ag", "Ag", "Ag", "Ag", "Ag", "Ag", "Ag", "Ag", "Ag", "Ag", "Ag", "Ag"], "positions_A": [[-16.651, -0.067, 19.265], [-14.88, 0.917, 20.711], [-13.11, -0.085, 19.282], [-11.334, 0.921, 20.69], [-14.881, 3.01, 19.385], [-13.115, 4.021, 20.794], [-16.656, 6.048, 19.347], [-14.906, 7.102, 20.751], [-11.38, 3.005, 19.334], [-9.558, 4.024, 20.662], [-13.135, 6.056, 19.378], [-11.331, 7.118, 20.706], [-14.877, 9.117, 19.286], [-13.104, 10.177, 20.67], [-7.794, 2.968, 19.248], [-6.002, 4.009, 20.622], [-9.583, 6.085, 19.274], [-7.775, 7.112, 20.646], [-11.332, 9.151, 19.266], [-9.562, 10.187, 20.675], [-7.757, 9.183, 19.287], [-6.01, 10.174, 20.756], [-9.567, 12.232, 19.258], [-7.801, 13.255, 20.673], [-9.559, -3.571, 16.679], [-6.768, -3.234, 16.674], [-8.432, -0.959, 16.676], [-10.114, 1.288, 16.674], [-5.615, -0.627, 16.688], [-7.288, 1.637, 16.657], [-8.982, 3.873, 16.645], [-2.797, -0.326, 16.698], [-4.479, 1.969, 16.677], [-6.183, 4.231, 16.624], [-7.887, 6.48, 16.643], [0.009, -0.023, 16.674], [-1.675, 2.271, 16.668], [-3.381, 4.553, 16.663], [-5.092, 6.82, 16.672], [-0.567, 4.865, 16.683], [-2.267, 7.129, 16.669], [-3.952, 9.408, 16.7], [-1.119, 9.71, 16.688], [-0.187, 1.622, 14.264], [-8.056, -4.218, 14.264], [-9.742, -1.947, 14.264], [-0.749, 6.49, 14.264], [-6.932, -1.622, 14.264], [-8.618, 0.649, 14.264], [-10.304, 2.92, 14.264], [-4.121, -1.298, 14.264], [-5.808, 0.973, 14.264], [-7.494, 3.245, 14.264], [-9.18, 5.516, 14.264], [-1.311, 11.357, 14.264], [-2.997, 1.298, 14.264], [-4.683, 3.569, 14.264], [-6.37, 5.841, 14.264], [-1.873, 3.894, 14.264], [-3.559, 6.165, 14.264], [-5.246, 8.436, 14.264], [-2.435, 8.761, 14.264], [-1.499, 0.649, 11.85], [-9.367, -5.192, 11.85], [-0.375, 3.245, 11.85], [-2.061, 5.516, 11.85], [-8.243, -2.596, 11.85], [-9.929, -0.324, 11.85], [-0.937, 8.112, 11.85], [-5.433, -2.271, 11.85], [-7.119, 0.0, 11.85], [-8.805, 2.271, 11.85], [-10.491, 4.543, 11.85], [-2.623, 10.383, 11.85], [-4.309, 0.324, 11.85], [-5.995, 2.596, 11.85], [-7.681, 4.867, 11.85], [-3.185, 2.92, 11.85], [-4.871, 5.192, 11.85], [-6.557, 7.463, 11.85], [-3.747, 7.788, 11.85], [-2.81, -0.324, 9.43], [0.0, 0.0, 9.43], [-1.686, 2.271, 9.43], [-3.372, 4.543, 9.43], [-9.554, -3.569, 9.43], [-0.562, 4.867, 9.43], [-2.248, 7.138, 9.43], [-6.744, -3.245, 9.43], [-8.43, -0.973, 9.43], [-10.116, 1.298, 9.43], [-1.124, 9.734, 9.43], [-3.934, 9.41, 9.43], [-5.62, -0.649, 9.43], [-7.306, 1.622, 9.43], [-8.992, 3.894, 9.43], [-4.496, 1.947, 9.43], [-6.182, 4.218, 9.43], [-7.868, 6.49, 9.43], [-5.058, 6.814, 9.43], [-4.121, -1.298, 7.0], [-1.311, 11.357, 7.0], [-2.997, 1.298, 7.0], [-4.683, 3.569, 7.0], [-0.187, 1.622, 7.0], [-1.873, 3.894, 7.0], [-3.559, 6.165, 7.0], [-8.056, -4.218, 7.0], [-9.742, -1.947, 7.0], [-0.749, 6.49, 7.0], [-2.435, 8.761, 7.0], [-5.246, 8.436, 7.0], [-6.932, -1.622, 7.0], [-8.618, 0.649, 7.0], [-10.304, 2.92, 7.0], [-5.808, 0.973, 7.0], [-7.494, 3.245, 7.0], [-9.18, 5.516, 7.0], [-6.37, 5.841, 7.0]]}, "structure_after_dft": {"cell_A": [[0.0, 12.33, 0.0], [-10.678, -6.165, 0.0], [0.0, 0.0, 27.794]], "symbols": ["As", "As", "As", "As", "As", "As", "As", "As", "As", "As", "As", "As", "As", "As", "As", "As", "As", "As", "As", "As", "As", "As", "As", "As", "Ag", "Ag", "Ag", "Ag", "Ag", "Ag", "Ag", "Ag", "Ag", "Ag", "Ag", "Ag", "Ag", "Ag", "Ag", "Ag", "Ag", "Ag", "Ag", "Ag", "Ag", "Ag", "Ag", "Ag", "Ag", "Ag", "Ag", "Ag", "Ag", "Ag", "Ag", "Ag", "Ag", "Ag", "Ag", "Ag", "Ag", "Ag", "Ag", "Ag", "Ag", "Ag", "Ag", "Ag", "Ag", "Ag", "Ag", "Ag", "Ag", "Ag", "Ag", "Ag", "Ag", "Ag", "Ag", "Ag", "Ag", "Ag", "Ag", "Ag", "Ag", "Ag", "Ag", "Ag", "Ag", "Ag", "Ag", "Ag", "Ag", "Ag", "Ag", "Ag", "Ag", "Ag", "Ag", "Ag", "Ag", "Ag", "Ag", "Ag", "Ag", "Ag", "Ag", "Ag", "Ag", "Ag", "Ag", "Ag", "Ag", "Ag", "Ag", "Ag", "Ag", "Ag", "Ag"], "positions_A": [[-16.651, -0.069, 19.173], [-14.891, 0.91, 20.626], [-13.125, -0.066, 19.188], [-11.325, 0.912, 20.577], [-14.881, 3.014, 19.334], [-13.106, 4.012, 20.731], [-16.649, 6.04, 19.279], [-14.906, 7.113, 20.672], [-11.381, 3.012, 19.264], [-9.547, 4.021, 20.569], [-13.139, 6.044, 19.323], [-11.326, 7.127, 20.61], [-14.893, 9.108, 19.193], [-13.109, 10.182, 20.542], [-7.794, 2.98, 19.144], [-6.006, 4.013, 20.516], [-9.59, 6.076, 19.187], [-7.781, 7.096, 20.547], [-11.35, 9.135, 19.147], [-9.567, 10.184, 20.527], [-7.74, 9.162, 19.197], [-6.024, 10.173, 20.681], [-9.559, 12.24, 19.137], [-7.804, 13.266, 20.557], [-9.559, -3.58, 16.611], [-6.764, -3.239, 16.634], [-8.427, -0.968, 16.612], [-10.11, 1.285, 16.617], [-5.614, -0.632, 16.651], [-7.283, 1.631, 16.61], [-8.98, 3.868, 16.612], [-2.796, -0.331, 16.662], [-4.478, 1.964, 16.633], [-6.182, 4.227, 16.594], [-7.886, 6.473, 16.609], [0.007, -0.03, 16.628], [-1.677, 2.266, 16.617], [-3.38, 4.554, 16.614], [-5.089, 6.819, 16.624], [-0.565, 4.863, 16.603], [-2.265, 7.13, 16.63], [-3.951, 9.406, 16.664], [-1.122, 9.707, 16.649], [-0.187, 1.622, 14.244], [-8.056, -4.218, 14.244], [-9.742, -1.947, 14.244], [-0.749, 6.49, 14.244], [-6.932, -1.622, 14.244], [-8.618, 0.649, 14.244], [-10.304, 2.92, 14.244], [-4.121, -1.298, 14.244], [-5.808, 0.973, 14.244], [-7.494, 3.245, 14.244], [-9.18, 5.516, 14.244], [-1.311, 11.357, 14.244], [-2.997, 1.298, 14.244], [-4.683, 3.569, 14.244], [-6.37, 5.841, 14.244], [-1.873, 3.894, 14.244], [-3.559, 6.165, 14.244], [-5.246, 8.436, 14.244], [-2.435, 8.761, 14.244], [-1.499, 0.649, 11.867], [-9.367, -5.192, 11.867], [-0.375, 3.245, 11.867], [-2.061, 5.516, 11.867], [-8.243, -2.596, 11.867], [-9.929, -0.324, 11.867], [-0.937, 8.112, 11.867], [-5.433, -2.271, 11.867], [-7.119, 0.0, 11.867], [-8.805, 2.271, 11.867], [-10.491, 4.543, 11.867], [-2.623, 10.383, 11.867], [-4.309, 0.324, 11.867], [-5.995, 2.596, 11.867], [-7.681, 4.867, 11.867], [-3.185, 2.92, 11.867], [-4.871, 5.192, 11.867], [-6.557, 7.463, 11.867], [-3.747, 7.788, 11.867], [-2.81, -0.324, 9.488], [0.0, 0.0, 9.488], [-1.686, 2.271, 9.488], [-3.372, 4.543, 9.488], [-9.554, -3.569, 9.488], [-0.562, 4.867, 9.488], [-2.248, 7.138, 9.488], [-6.744, -3.245, 9.488], [-8.43, -0.973, 9.488], [-10.116, 1.298, 9.488], [-1.124, 9.734, 9.488], [-3.934, 9.41, 9.488], [-5.62, -0.649, 9.488], [-7.306, 1.622, 9.488], [-8.992, 3.894, 9.488], [-4.496, 1.947, 9.488], [-6.182, 4.218, 9.488], [-7.868, 6.49, 9.488], [-5.058, 6.814, 9.488], [-4.121, -1.298, 7.096], [-1.311, 11.357, 7.096], [-2.997, 1.298, 7.096], [-4.683, 3.569, 7.096], [-0.187, 1.622, 7.096], [-1.873, 3.894, 7.096], [-3.559, 6.165, 7.096], [-8.056, -4.218, 7.096], [-9.742, -1.947, 7.096], [-0.749, 6.49, 7.096], [-2.435, 8.761, 7.096], [-5.246, 8.436, 7.096], [-6.932, -1.622, 7.096], [-8.618, 0.649, 7.096], [-10.304, 2.92, 7.096], [-5.808, 0.973, 7.096], [-7.494, 3.245, 7.096], [-9.18, 5.516, 7.096], [-6.37, 5.841, 7.096]]}}], "notes_on_the_results": {"notes": ["some of the sheet's atoms lie about a bond's length from the contact's, so mixed states may lie in its gap"]}, "run_times": ["starting structure from the learned potential PET-MAD, 2 runs (100 to 119 atoms): 42 to 45 s each on 16 vCPUs (AMD EPYC).", "r²SCAN+rVV10 relaxation in our DFT code, 2 runs (100 to 119 atoms): 552 to 654 s each on 60 vCPUs (AMD EPYC).", "r²SCAN+rVV10 single point in our DFT code, 2 runs (100 to 119 atoms): 173 to 289 s each on 60 vCPUs (AMD EPYC).", "r²SCAN+rVV10 single points on the whole and its two parts in our DFT code, 2 runs (100 to 119 atoms): 170 to 275 s each on 60 vCPUs (AMD EPYC)."]}